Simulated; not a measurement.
{"formula": "Cu3SbSe4", "space_group": "I-42m", "property": "relaxed structure and ground state", "method": {"name": "B3LYP", "program": "dft", "in_general": "The crystal is relaxed with density functional theory in a plane-wave PAW code, using B3LYP, a hybrid functional that was fitted to molecules, with a fifth of exact exchange, with spin. DFT starts from a learned potential's guess (PET-MAD or PET-OMat) where that lies near the starting structure, and from the starting structure too where the guess goes far. A few collinear magnetic orders are tried wherever a moment survives, and the relaxation keeps the starting symmetry unless such an order lowers it. All this is at 0 K, for perfectly ordered crystals, without zero-point energy, spin–orbit coupling, a Hubbard U or long-range dispersion forces. Here r²SCAN relaxes each crystal first and searches its magnetic orders. B3LYP then relaxes it again on a coarser k-mesh, and its energy is corrected to the usual mesh by the change that r²SCAN shows between the two. In HSE06, where we tested it, that leaves an error of about 2 meV per atom in an insulator, and up to 20 in a metal. Where both functionals give a crystal no moments and a gap of over 0.15 eV, and r²SCAN shows that the coarser mesh displaces its structure, that is corrected in the same way."}, "structure": {"cell": {"a": 5.797, "c": 11.559}, "sites": [["Cu", "2a", 0, 0, 0], ["Cu", "4d", 0, 0.5, 0.25], ["Sb", "2b", 0, 0, 0.5], ["Se", "8i", 0.2442, 0.2442, 0.1302]], "relaxed_in": "B3LYP", "starting_structure": "a measured one from the Crystallography Open Database", "before_relaxation": {"space_group": "I-42m", "cell": {"a": 5.661, "c": 11.28}, "sites": [["Cu", "2a", 0, 0, 0], ["Cu", "4d", 0, 0.5, 0.25], ["Sb", "2b", 0, 0, 0.5], ["Se", "8i", 0.2421, 0.2421, 0.1313]]}}, "values": {"volume_Å3_per_atom": 24.28, "density_g_per_cm3": 5.37, "band_gap_eV": 0.43, "least_direct_gap_eV": 0.43, "magnetic_order": "none"}, "measured": ["Measured at an unlisted temperature: a = 5.661 Å and c = 11.280 Å (Zeitschrift für Kristallographie 209, 685, 1994; COD 8104120). The relaxed volume is 7.5% larger. In the measured cell, the relaxed fractional coordinates put every atom within 0.03 Å of its measured place."], "notes_on_the_results": {"notes": ["Relaxed Cu₃SbSe₄: space group I-42m, 8 atoms in the primitive cell, 24.28 Å³ per atom, 5.37 g/cm³", "Neighbours: Cu1 has 4 Se at 2.51 Å [CuSe₄ tetrahedron]. Cu2 has 4 Se at 2.47 Å [CuSe₄ tetrahedron]. Sb has 4 Se at 2.58 Å [SbSe₄ tetrahedron]. Se has 3 Cu (2 at 2.47 and 1 at 2.51 Å) and 1 Sb at 2.58 Å.", "Elemental Sb couldn't be calculated in B3LYP, so there is no formation energy.", "Magnetism: no moments. No lower state with moments came from a search in r²SCAN, or from a start with high spins in B3LYP.", "r²SCAN had relaxed the crystal to 22.63 Å³ per atom.", "Band gap (B3LYP): 0.43 eV, direct, at Γ. On this structure r²SCAN has no gap."]}, "run_times": {"this_calculation": ["r²SCAN single point, 7 runs (8 atoms): from 11 s (75 k-points) to 88 s (200 k-points, spin-polarised, light settings) on 4 vCPUs, summing to 3.8 min.", "r²SCAN relaxation (8 atoms, 200 k-points, 3 steps): 30 s on 4 vCPUs (AMD EPYC).", "B3LYP single point, 6 runs (8 atoms, 75 k-points): from 35 s to 2.6 min (spin-polarised) on 16 vCPUs, summing to 8.0 min.", "PBEsol+U single point (8 atoms, 16 k-points, spin-polarised): 7 s on 4 vCPUs (Intel Xeon).", "B3LYP relaxation (8 atoms, 75 k-points, 6 steps): 2.9 min on 16 vCPUs (AMD EPYC).", "r²SCAN single point with band energies, 2 runs (8 atoms, 245 k-points): 24 s (bands at 8 k-points) and 62 s (bands at 105 k-points) on 4 vCPUs (Intel Xeon).", "r²SCAN single point with band energies (8 atoms, 245 k-points, bands at 336 k-points): 22 s on 16 vCPUs (AMD EPYC).", "B3LYP single point with band energies, 2 runs (8 atoms, 75 k-points, bands at 3 k-points): 56 s to 2.0 min each on 16 vCPUs (AMD EPYC).", "Together these used 4.2 vCPU-hours."]}}